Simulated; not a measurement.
{"formula": "Mg4Rh3Au", "space_group": "R-3m", "property": "orbital make-up of the electronic states", "method": {"name": "r²SCAN, with Löwdin's projections of the states", "program": "our DFT code", "known_error": "In our tests on 61 crystals, our DFT code and VASP agreed within 0.05 eV on a centre and 1 point on a share nine times in ten, but another choice of orbitals often changes a share by 10 to 60% of itself, and typically moves a centre by 0.1 eV, or by 0.3 for an early metal's d and 0.7 for a metal's p."}, "notes": ["Our DFT code projects the states on free atoms' orbitals, made orthogonal by Löwdin's method, and our own script averages over energy, so counts and shares are approximate.", "A shell's centre is the mean energy of the middle 80% of its filled states, over all its element's atoms, and its marks are the means around their 10% and 90% points. Its count includes its share of the bonds, so a formally empty shell has one too.", "Energies are from the Fermi level, and states are counted down to −12 eV. A shell may have gaps between its marks, so its centre is a mean and needn't be a level. Weight in a distant band can pull a mark far out, and the centre too.", "Densities of states are of both spins, and are converged to about 5%, except beside narrow peaks and in dips. Those at the Fermi level are averaged over about 0.1 eV, so beside a steep edge they take in its tail.", "The rest of the states lies in shells that aren't named, such as most elements' outer s, or in no orbital, as between the atoms. Most metals' empty p shells aren't projected on, so their neighbours' counts and shares take in part of that weight.", "These states are calculated without spin–orbit coupling, which would split Au 5d."], "structure": {"cell": {"a": 4.417, "c": 21.583}, "sites": [["Mg", "6c", 0, 0, 0.1217], ["Mg", "6c", 0, 0, 0.3718], ["Rh", "3a", 0, 0, 0], ["Rh", "6c", 0, 0, 0.248], ["Au", "3b", 0, 0, 0.5]], "relaxed_in": "r²SCAN", "starting_structure": "a calculated one from the Alexandria database"}, "values": {"filled_shells": {"Rh 4d": {"electrons_per_atom": 8.9, "centre_eV": -1.8, "lower_mark_eV": -3.3, "upper_mark_eV": -0.7}, "Au 5d": {"electrons_per_atom": 9.8, "centre_eV": -5.19, "lower_mark_eV": -5.6, "upper_mark_eV": -3.7}}, "states_at_the_fermi_level_per_eV_per_atom": 0.37, "mean_states_per_eV_per_atom_in_ranges_from_the_fermi_level": {"−1.5 to 0 eV": 1.08, "−0.3 to 0 eV": 0.43, "0 to 0.3 eV": 0.27, "0 to 1.5 eV": 0.29}, "shares_at_the_fermi_level_percent": {"Rh 4d": 59, "Au 5d": 2, "the rest": 39}, "states_at_the_fermi_level_per_eV_per_atom_of_its_element": {"Rh 4d": 0.59, "Au 5d": 0.068}}, "ground_state": {"method": "r²SCAN", "program": "our DFT code", "energy_above_hull_meV_per_atom": 0, "magnetic_order": "none"}, "notes_on_the_results": {"notes": ["Within 1.5 eV of the Fermi level the density of states, per eV and atom and averaged over about 0.1 eV, is highest (1.87) at −0.85 eV. Within 1.5 eV of the Fermi level it is lowest (0.14) at +0.60 eV."]}, "run_times": {"this_property": ["Our DFT code, r²SCAN single point with density of states (8 atoms, 10×10×10 k-mesh, 17×17×17 k-mesh for the density of states): 15 s on 16 vCPUs (AMD EPYC)."]}}